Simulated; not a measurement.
{"material": "amorphous Sn₆₈Zn₁₄Hf₁₂Ge₆ oxide", "nominal_atomic_percent": {"Ge": 2.1, "Hf": 4.2, "O": 65.03, "Sn": 23.78, "Zn": 4.9}, "how_its_cells_were_made": "The learned potential PET-MAD-S 1.6 cooled 6 melts of about 100 atoms (starting temperature 3300 to 3800 K) at 73 to 83 K/ps, with its pressure corrected to DFT's, to 45% of their starting temperature, and then to 300 K in a few ps. VASP, in r²SCAN+rVV10 without spin, then relaxed each glass's atoms and volume at 0 K. Springs kept the hot anions from pairing. So fast a quench leaves more disorder than a real glass has, and the composition may really crystallise or unmix.", "cell": "Number 3 of 6. One cell's values scatter about the glass's.", "atoms_in_the_cell": {"Ge": 2, "Hf": 5, "O": 67, "Sn": 24, "Zn": 5}, "structure": {"method": "A learned potential's quench, last relaxed in r²SCAN+rVV10 by our DFT code.", "cubic_cell_side_angstrom": 10.824, "positions_angstrom": {"Ge": [[3.43, 1.29, 6.65], [6.1, 6.88, 9.88]], "Hf": [[7.79, 4.5, 8.75], [2.73, 0.66, 2.3], [5.97, 1.95, 7.93], [4.77, 4.98, 7.95], [2.61, 7.33, 9.45]], "O": [[1.32, 8.95, 10.5], [0.94, 7.45, 3.46], [5.54, 3.53, 9.28], [7.47, 0.7, 6.75], [5.12, 1.39, 6.08], [5.48, 3.2, 4.17], [8.93, 1.8, 2.8], [6.59, 2.0, 0.68], [0.42, 7.49, 8.59], [8.09, 3.43, 4.77], [1.84, 2.01, 6.23], [10.8, 3.51, 3.75], [6.57, 6.13, 8.26], [1.14, 0.13, 3.78], [4.0, 8.92, 10.43], [10.75, 6.59, 1.31], [5.94, 9.1, 6.26], [8.27, 4.8, 2.27], [2.69, 9.0, 8.27], [9.43, 8.23, 10.33], [3.43, 7.53, 5.14], [9.0, 10.62, 9.02], [6.94, 0.46, 4.01], [7.89, 2.5, 8.79], [1.44, 5.71, 10.06], [3.49, 0.79, 0.45], [5.05, 5.67, 6.08], [0.61, 5.13, 6.26], [8.86, 5.17, 7.0], [2.84, 5.73, 7.85], [0.85, 1.04, 1.33], [5.32, 8.78, 3.6], [3.9, 0.82, 8.32], [7.98, 7.47, 2.07], [8.8, 8.45, 7.49], [2.75, 3.29, 10.74], [0.17, 10.31, 7.06], [7.06, 5.52, 10.6], [2.49, 5.35, 2.87], [4.45, 6.38, 9.51], [9.63, 2.32, 0.15], [9.93, 2.21, 6.12], [5.54, 5.8, 3.53], [9.38, 8.38, 4.72], [2.84, 6.99, 0.82], [6.85, 8.48, 9.64], [0.53, 3.9, 1.04], [8.73, 10.66, 0.91], [9.58, 10.81, 4.39], [6.51, 3.76, 7.03], [2.72, 2.48, 3.14], [9.75, 5.91, 4.53], [6.45, 0.32, 9.13], [4.56, 0.43, 3.04], [2.82, 9.37, 2.23], [10.43, 9.11, 2.18], [1.08, 0.53, 9.39], [6.27, 9.91, 1.25], [2.78, 4.54, 5.22], [0.77, 3.04, 8.53], [3.81, 3.17, 7.37], [9.45, 4.86, 9.7], [7.27, 6.55, 5.21], [5.7, 7.21, 0.91], [3.31, 10.56, 5.67], [1.02, 7.97, 5.95], [4.73, 4.31, 1.5]], "Sn": [[7.36, 9.8, 7.88], [1.98, 4.02, 7.2], [5.42, 7.38, 5.02], [3.89, 4.08, 3.5], [9.66, 3.45, 1.99], [1.83, 6.31, 4.86], [9.7, 7.23, 3.01], [2.96, 10.48, 9.69], [7.87, 8.86, 0.63], [10.62, 9.39, 8.92], [8.05, 1.21, 10.33], [10.39, 6.45, 10.13], [6.5, 4.56, 5.16], [2.28, 4.98, 0.93], [1.35, 8.17, 1.58], [0.86, 2.36, 10.48], [6.46, 5.48, 1.73], [8.34, 1.4, 5.04], [10.13, 0.24, 2.39], [5.27, 10.54, 4.81], [9.88, 4.11, 5.47], [8.96, 7.02, 6.15], [0.15, 9.6, 5.16], [4.65, 8.82, 1.55]], "Zn": [[4.76, 2.78, 0.15], [1.2, 2.14, 4.35], [2.77, 8.83, 6.42], [0.23, 1.39, 7.52], [6.36, 0.89, 2.2]]}}, "density": {"method": "The volume that VASP's r²SCAN+rVV10 gave after the learned potential's quench.", "known_error": "It was 4% from the measured density (root mean square) in 45 oxide glasses and dense films.", "g_per_cm3": 6.92}, "thermal_conductivity": {"method": "Calculated by the harmonic theory of Allen and Feldman, in r²SCAN+rVV10 without spin, by our plane-wave PAW DFT code. That relaxed the cell's atoms again at its volume, to 0.003 eV/Å, and found its force constants by perturbation theory, at 500 eV and Γ. They were interpolated to 4×4×4 wavevectors, with the long-ranged forces of the Born charges. A mode's diffusivity sums its couplings to the others by the heat flux, and we gave that sum's delta function a Gaussian's standard deviation of 1.1 meV, which is four spacings of the lower half of the modes. The modes have Bose–Einstein statistics, and the structure is frozen at every temperature. Anharmonicity, the long free paths of sound waves, any electrons' heat and a film's interfaces are left out.", "known_error": "It usually reads low, and it failed its check on films. For about 55 bulk oxide glasses at room temperature, it gave a median 0.8 of the measured value, and 0.65 to 1.1 for eight in ten. About a quarter of those were measured as diffusivities, which we multiplied by our own heat capacities. For 19 oxide and nitride films the median was 0.8 too, but that range was 0.5 to 1.6, and it predicted the changes between one laboratory's films no better than assuming none. In–Zn and In–Ga–Zn oxides read 0.45 to 0.75, and no oxide of Hf or Zr could be checked. Other temperatures are nearly unchecked, and the cold values can be much lower still, as Si₃N₄'s was at 100 K.", "at_300_k_w_per_m_k": 0.812, "along_x_y_and_z_at_300_k_w_per_m_k": [0.789, 0.845, 0.802], "by_temperature_w_per_m_k": {"100 K": 0.426, "150 K": 0.576, "200 K": 0.683, "250 K": 0.758, "300 K": 0.812, "400 K": 0.878, "500 K": 0.915, "600 K": 0.936}}, "dielectric_response": {"method": "Perturbation theory in r²SCAN+rVV10 by our DFT code, on a shifted 2×2×2 mesh, with the ions' part from the harmonic modes at Γ. One soft mode can dominate that part in a cell.", "known_error": "These weren't themselves checked against measurements. In 356 oxide cells both constants were a median 2% above those of a method in VASP, whose static constant erred by about 25% against measured oxides. That one was 1.6 to 1.8 times too high for five of nine films with much La or Zr, and only 0.4 to 0.6 of the four highest measured constants, those of Nb₂O₅, SrTa₂O₆, LaLuO₃ and a bismuth borate.", "electronic_dielectric_constant": 4.36, "static_dielectric_constant": 16.1, "mean_born_charges_e": {"Ge": 3.63, "Hf": 4.82, "O": -2.13, "Sn": 4.16, "Zn": 2.25}}, "run_times": ["r²SCAN+rVV10 relaxation, perturbation theory with a field and Allen–Feldman sums in our DFT code (103 atoms): 775 s on 16 vCPUs (AMD EPYC)."]}